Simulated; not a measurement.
{"series": "Guests put into the same voids of amorphous W₃₉Si₂₃N₃₈, in which only the guest changes", "guest": "Zr", "host": "amorphous W₃₉Si₂₃N₃₈", "what": "One extra Zr atom, put in turn into each cell's roomiest void and the roomiest that lies 4.5 Å or more from that, and the lowest way that was found out of the place in which it comes to rest. That can be the site of a host atom, which it has pushed away. These are single hops, often uphill or with neighbours moving too, and not a path across the film.", "method": "Plane-wave PAW DFT in our DFT code, in neutral cells at the host's own lattice, with a Gaussian smearing of 0.1 eV and no vibrational terms. r²SCAN relaxed the atoms to about 0.025 eV/Å, and ran climbing-image elastic bands to 0.06, at the one k-point (¼, ¼, ¼) and without the program's default test that a top has only one unstable direction. Its energies are single points with a search for lower electronic states, on a shifted 2×2×2 mesh, with a smooth cutoff centred on 510 eV, and are extrapolated to no smearing. PBEsol and RPBE have the same structures, scaled to the host's volume in that functional, with no relaxation or search of their own, so a very low barrier can come out negative. They start from r²SCAN's state, or for a foreign guest from V to Ni afresh, with a moment on it.", "search": "The learned potential PET-MAD-S 1.6 let the guest fall, up to six times, to any lower state that it found within 2 Å or behind a barrier under 0.3 eV. It then pulled it in up to 16 directions until it rested in a well 2 Å or more away, and relaxed up to six of those paths. r²SCAN ran up to four of the lowest. From r²SCAN's start, another learned potential then made bands to up to 32 points around the guest, and r²SCAN ran up to three of the lowest. Where r²SCAN met a lower start, both searches proposed again from there, for up to six rounds in all. r²SCAN's lowest band from the last start that moves the guest 1.8 Å or more is given, with any that ends in a well preferred. In 1 of the voids a like guest's result pointed to a much lower path or site, so its path, or its whole structure with this guest in its place, was tried too, with more rounds from any lower start. ", "definitions": "The solution energy is the cell's with the guest, less the host's and that of an atom of the guest's element. Where the host relaxed to a lower state once the guest was taken out, that state is the reference (host_settled_by_eV). The barrier is the path's top over its start, and the top over the element is the sum of those two. Any settling of the glass along the path counts in its top and end. An element's reference is its crystal, relaxed in each functional: hexagonal close-packed Zr. A rate is (kT/h) exp(−barrier/kT), with that prefactor assumed, for a guest that is already at the start. It ignores the hop back, and so is no rate of diffusion. Neighbours lie within 0.45 Å of the sum of the two covalent radii. Charges and volumes are Bader's, and are null where the program warned of unstable basins at or beside the guest, and for Be, whose charges proved erratic. Moments are Hirshfeld's, and in a host that is otherwise no magnet a small one on the cell alone may be an artefact. atoms_near lists those within 3.6 Å of the guest, by their x, y and z from it in Å. band is at the one k-point, and gives each image's distance of the guest from its start in Å, and its energy in eV. Of the other bands, an unfinished one was usually stopped as too high, so its top is no saddle, and one to no well ends under 0.05 eV below its top. band's_warnings are the program's own codes. estimated_change_at_a_relaxed_volume_eV comes from the pressures and the bulk modulus, and isn't included in any value.", "lab_check": "This missed its check. It rests on three loose measurements of Cu's activation energy, with a mark of 25% on average. The last probably includes the energy of solution, and our mean top over the element is 58% under it. We found no value that we could use for amorphous Ta–N, Ta–Si–N, Ti–Si–N, W–N or a carbide. In 32 scored cases in metallic glasses the same barrier was on average 53% off, and too low in all. So these single hops' barriers and rates shouldn't be taken for those of long-range diffusion. No solution energy was checked.", "known_errors": "Sites differ, so in nitrides and carbides a case's mean solution energy has a standard error of about 0.24 eV (34% of its typical size), and its mean barrier one of 0.23 eV (18%). In other hosts those are 0.16 eV (26%) and 0.18 eV (16%). A missed path leaves a barrier too high, and a missed site leaves a solution energy too high and usually its barrier too low. A settling of the glass that no run exposed counts as binding, and leaves a solution energy too low. The later rounds of the search lowered the first round's top by over 0.1 eV in 161 of 791 voids. In 5% of hops the motion across the top is chiefly the host's, so the barrier of the guest's own step may differ. In 15 cases, a search twice as hard from another seed moved 90 solution energies by a mean of 0.24 eV (31% of their mean size): 22 down and 14 up by over 0.1 eV, and at worst by 2.0. It moved 88 barriers by a mean of 0.29 eV (22% of their mean size): 22 down and 24 up by over 0.1 eV, and at worst by 2.5. It moved those 15 cases' mean barriers by a mean of 0.16 eV (12% of their mean size). Going from the one k-point to the mesh moved 1309 barriers of voids and vacancies by a mean of 0.05 eV (5% of their mean size), and a 3×3×3 mesh then moved 16 voids' barriers by a mean of 0.02 eV (1% of their mean size). VASP's r²SCAN, on the same structures, differed from 23 barriers by a mean of 0.005 eV (0.5% of their mean size). The test of a top's order left 13 voids' barriers unchanged, 12 of them in metallic glasses. Three more, in trial cells of nitrides, gave no comparison, as the repeat found a lower start. No larger cell was tried.", "the_host": {"cells": "3 periodic cells with no surface, chosen from four or five for a low energy and no strong Bragg peak, though so small a cell can be partly ordered or demixed. Learned potentials quenched them from the melt (NEP89, under 1 GPa, at about 7 and 30 K/ps), with springs to keep hot anions from pairing. The learned PET-MAD-S 1.6 annealed each briefly and kept whichever of 330 or more local disturbances, swaps of unlike atoms among them, lowered it, and r²SCAN relaxed it to about zero stress. Such a glass can still settle further, and a deposited film can be more porous, less pure or crystalline.", "atoms_in_a_cell": {"N": 43, "Si": 26, "W": 43}, "in_r²SCAN_without_spin": {"density_g_cm3": 10.99, "one_cell's_rough_bulk_modulus_GPa": 190, "states_at_the_Fermi_level_per_eV_and_atom": 0.27, "mean_Bader_charges_e": {"N": -1.89, "Si": 1.61, "W": 0.91}}}, "over_the_voids": {"solution_energy_eV": {"count": 6, "mean": {"PBEsol": -2.24, "RPBE": -1.7}, "r²SCAN's_range": [-2.72], "r²SCAN's_standard_error": 0.23, "methods'_agreement_beyond_0.05_eV": {"on_each_member's_sign": {"agree": 6, "disagree": 0}, "on_each_pair's_order": {"agree": 8, "disagree": 0, "too_close_to_tell": 7}}}, "barrier_eV": {"count": 6, "mean": {"r²SCAN": 1.87, "PBEsol": 1.95, "RPBE": 1.7}, "r²SCAN's_range": [1.22], "r²SCAN's_standard_error": 0.3, "methods'_agreement_beyond_0.05_eV": {"on_each_member's_sign": {"agree": 6, "disagree": 0}, "on_each_pair's_order": {"agree": 11, "disagree": 1, "too_close_to_tell": 3}}}, "top_over_the_element_eV": {"count": 6, "mean": {"r²SCAN": -0.17, "PBEsol": -0.29, "RPBE": 0.0}, "r²SCAN's_standard_error": 0.31, "methods'_agreement_beyond_0.05_eV": {"on_each_member's_sign": {"agree": 5, "disagree": 1}, "on_each_pair's_order": {"agree": 11, "disagree": 3, "too_close_to_tell": 1}}}}, "voids": [{"cell": 1, "barrier_eV": {"PBEsol": 2.41, "RPBE": 1.75}, "end_over_start_eV": {"PBEsol": 1.23, "RPBE": 0.87}, "log10_of_the_hop's_rate_per_s": {"100 °C": {"r²SCAN": -13.1, "PBEsol": -19.6, "RPBE": -10.7, "spread": 8.9}, "400 °C": {"r²SCAN": -1.3, "PBEsol": -4.9, "RPBE": 0.1, "spread": 5.0}}, "in_r²SCAN": {"start's_distance_from_the_void_Å": 0.9, "at_the_start": {"neighbours": {"N": {"count": 3, "shortest_Å": 2.13, "mean_Å": 2.26}, "Si": {"count": 3, "shortest_Å": 2.71, "mean_Å": 2.86}, "W": {"count": 6, "shortest_Å": 3.0, "mean_Å": 3.19}}, "charge_e": 1.78, "volume_Å³": 14.3, "moment_μB": 0.0}, "host_atoms_displaced_over_1_Å_at_the_start": {"Si": 1}, "rise_in_the_cell's_pressure_on_insertion_GPa": 2.14, "estimated_change_at_a_relaxed_volume_eV": {"solution_energy": -0.15, "barrier": -0.44}, "at_the_top": {"neighbours": {"N": {"count": 4, "shortest_Å": 2.11, "mean_Å": 2.31}, "Si": {"count": 3, "shortest_Å": 2.84, "mean_Å": 2.98}, "W": {"count": 6, "shortest_Å": 2.91, "mean_Å": 3.39}}, "charge_e": 2.07, "volume_Å³": 13.8, "moment_μB": 0.0}, "moving_most_across_the_top": "the guest", "at_the_end": {"neighbours": {"N": {"count": 4, "shortest_Å": 2.05, "mean_Å": 2.23}, "Si": {"count": 2, "shortest_Å": 2.77, "mean_Å": 2.79}, "W": {"count": 5, "shortest_Å": 2.72, "mean_Å": 3.08}}, "charge_e": 1.92, "volume_Å³": 13.7, "moment_μB": 0.0}, "jump_Å": 1.95, "neighbours_left_behind": 7, "other_atoms_that_moved_over_1_Å": ["Si 1.8"], "band": [[0.0, 0.0], [0.6, 0.55], [0.9, 1.04], [0.9, 0.86], [1.0, 1.35], [1.5, 1.97], [1.9, 1.76], [1.9, 1.62], [1.9, 1.61], [2.0, 1.37], [1.9, 1.14]], "other_bands'_tops_eV": ["2.24", "4.85 (unfinished)", "3.11 (unfinished)"], "moved_with_spin": false, "rise_in_the_cell's_pressure_from_start_to_top_GPa": 2.49}}, {"cell": 1, "solution_energy_eV": {"r²SCAN": -2.72, "PBEsol": -2.46, "RPBE": -2.16}, "end_over_start_eV": {"PBEsol": 1.19, "RPBE": 1.12}, "log10_of_the_hop's_rate_per_s": {"100 °C": {"r²SCAN": -13.0, "PBEsol": -9.4, "RPBE": -6.7, "spread": 6.3}, "400 °C": {"r²SCAN": -1.2, "PBEsol": 0.8, "RPBE": 2.3, "spread": 3.5}}, "in_r²SCAN": {"start's_distance_from_the_void_Å": 1.6, "at_the_start": {"neighbours": {"N": {"count": 6, "shortest_Å": 2.03, "mean_Å": 2.33}, "Si": {"count": 4, "shortest_Å": 2.98, "mean_Å": 3.2}, "W": {"count": 3, "shortest_Å": 2.98, "mean_Å": 3.31}}, "charge_e": 2.32, "volume_Å³": 12.1, "moment_μB": 0.0, "cell's_moment_μB": 0.7}, "host_atoms_displaced_over_1_Å_at_the_start": {"Si": 1}, "rise_in_the_cell's_pressure_on_insertion_GPa": 1.23, "estimated_change_at_a_relaxed_volume_eV": {"solution_energy": -0.06, "barrier": -0.12}, "at_the_top": {"neighbours": {"N": {"count": 4, "shortest_Å": 1.98, "mean_Å": 2.14}, "Si": {"count": 4, "shortest_Å": 2.69, "mean_Å": 2.82}, "W": {"count": 5, "shortest_Å": 3.46, "mean_Å": 3.57}}, "charge_e": 2.16, "volume_Å³": 12.4, "moment_μB": 0.0, "cell's_moment_μB": 0.5}, "moving_most_across_the_top": "N, 3.0 Å from the guest", "at_the_end": {"neighbours": {"N": {"count": 5, "shortest_Å": 2.02, "mean_Å": 2.2}, "Si": {"count": 5, "shortest_Å": 2.66, "mean_Å": 2.92}, "W": {"count": 5, "shortest_Å": 3.25, "mean_Å": 3.57}}, "charge_e": 2.23, "volume_Å³": 11.4, "moment_μB": 0.0, "cell's_moment_μB": 0.3}, "jump_Å": 2.3, "neighbours_left_behind": 7, "other_atoms_that_moved_over_1_Å": [], "band": [[0.0, 0.0], [0.1, 0.07], [0.1, 0.18], [0.3, 0.29], [0.8, 1.1], [1.6, 1.65], [1.9, 1.61], [2.0, 2.06], [2.2, 1.78], [2.3, 1.6]], "other_bands'_tops_eV": ["2.91", "4.84 (unfinished)"], "moved_with_spin": false, "rise_in_the_cell's_pressure_from_start_to_top_GPa": 1.11}}, {"cell": 2, "doubts": ["Some of these results are doubtful; see the notes after them."], "log10_of_the_hop's_rate_per_s": {"100 °C": {"r²SCAN": -9.5, "PBEsol": -11.5, "RPBE": -10.4, "spread": 2.0}, "400 °C": {"r²SCAN": 0.7, "PBEsol": -0.4, "RPBE": 0.2, "spread": 1.1}}, "in_r²SCAN": {"start's_distance_from_the_void_Å": 1.5, "at_the_start": {"neighbours": {"N": {"count": 4, "shortest_Å": 2.13, "mean_Å": 2.25}, "Si": {"count": 6, "shortest_Å": 2.73, "mean_Å": 2.98}, "W": {"count": 5, "shortest_Å": 2.84, "mean_Å": 3.31}}, "charge_e": 1.99, "volume_Å³": 12.6, "moment_μB": 0.0}, "host_atoms_displaced_over_1_Å_at_the_start": {}, "rise_in_the_cell's_pressure_on_insertion_GPa": 0.76, "estimated_change_at_a_relaxed_volume_eV": {"solution_energy": -0.02, "barrier": 0.01}, "at_the_top": {"neighbours": {"N": {"count": 6, "shortest_Å": 2.14, "mean_Å": 2.38}, "Si": {"count": 6, "shortest_Å": 2.71, "mean_Å": 3.01}, "W": {"count": 1, "shortest_Å": 3.52, "mean_Å": 3.52}}, "charge_e": 2.25, "volume_Å³": 12.2, "moment_μB": 0.0}, "moving_most_across_the_top": "N, 6.0 Å from the guest", "at_the_end": {"neighbours": {"N": {"count": 6, "shortest_Å": 2.19, "mean_Å": 2.35}, "Si": {"count": 5, "shortest_Å": 2.72, "mean_Å": 2.93}, "W": {"count": 1, "shortest_Å": 3.47, "mean_Å": 3.47}}, "charge_e": 2.28, "volume_Å³": 12.0, "moment_μB": 0.0}, "jump_Å": 1.97, "neighbours_left_behind": 9, "other_atoms_that_moved_over_1_Å": ["Si 1.1"], "band": [[0.0, 0.0], [0.4, 0.33], [1.1, 0.91], [1.5, 0.57], [1.6, 0.62], [1.8, 1.16], [1.9, 1.05], [2.0, 1.22], [2.0, 1.65], [2.0, 1.4], [2.0, 1.37]], "other_bands'_tops_eV": ["2.45", "2.49", "3.23 (unfinished)", "3.44 (unfinished)", "3.52 (unfinished)"], "moved_with_spin": false, "rise_in_the_cell's_pressure_from_start_to_top_GPa": -0.3}, "notes_on_the_results": {"doubts": ["The motion across the top is chiefly that of other atoms, so the barrier of the hopping atom's own step may differ."]}}, {"cell": 2, "solution_energy_eV": {"r²SCAN": -1.88, "PBEsol": -2.15, "RPBE": -1.59}, "barrier_eV": {"r²SCAN": 1.22, "PBEsol": 1.25, "RPBE": 1.12}, "top_over_the_element_eV": {"r²SCAN": -0.65, "PBEsol": -0.91, "RPBE": -0.47}, "end_over_start_eV": {"r²SCAN": 0.87, "PBEsol": 0.97, "RPBE": 0.85}, "log10_of_the_hop's_rate_per_s": {"100 °C": {"r²SCAN": -3.6, "PBEsol": -3.9, "RPBE": -2.2, "spread": 1.7}, "400 °C": {"r²SCAN": 4.0, "PBEsol": 3.8, "RPBE": 4.8, "spread": 1.0}}, "in_r²SCAN": {"start's_distance_from_the_void_Å": 1.0, "at_the_start": {"neighbours": {"N": {"count": 4, "shortest_Å": 2.22, "mean_Å": 2.28}, "Si": {"count": 2, "shortest_Å": 2.75, "mean_Å": 2.95}, "W": {"count": 9, "shortest_Å": 2.79, "mean_Å": 3.16}}, "charge_e": 1.78, "volume_Å³": 12.3, "moment_μB": 0.0}, "host_atoms_displaced_over_1_Å_at_the_start": {}, "rise_in_the_cell's_pressure_on_insertion_GPa": 1.06, "estimated_change_at_a_relaxed_volume_eV": {"solution_energy": -0.03, "barrier": -0.05}, "at_the_top": {"neighbours": {"N": {"count": 5, "shortest_Å": 2.18, "mean_Å": 2.39}, "W": {"count": 8, "shortest_Å": 2.73, "mean_Å": 3.05}}, "charge_e": 1.77, "volume_Å³": 12.6, "moment_μB": 0.0}, "moving_most_across_the_top": "the guest", "at_the_end": {"neighbours": {"N": {"count": 5, "shortest_Å": 2.18, "mean_Å": 2.27}, "Si": {"count": 1, "shortest_Å": 3.02, "mean_Å": 3.02}, "W": {"count": 9, "shortest_Å": 2.68, "mean_Å": 3.2}}, "charge_e": 1.81, "volume_Å³": 11.9, "moment_μB": 0.0, "cell's_moment_μB": 0.5}, "jump_Å": 2.13, "neighbours_left_behind": 5, "other_atoms_that_moved_over_1_Å": ["W 1.3"], "band": [[0.0, 0.0], [0.0, 0.33], [0.1, 0.26], [0.4, 0.55], [1.0, 1.03], [1.6, 1.22], [2.1, 0.9]], "other_bands'_tops_eV": ["1.22", "3.43 (unfinished)", "5.00 (unfinished)"], "moved_with_spin": false, "rise_in_the_cell's_pressure_from_start_to_top_GPa": 0.73}}, {"cell": 3, "log10_of_the_hop's_rate_per_s": {"100 °C": {"r²SCAN": -30.7, "PBEsol": -32.2, "RPBE": -26.2, "spread": 6.0}, "400 °C": {"r²SCAN": -11.0, "PBEsol": -11.8, "RPBE": -8.5, "spread": 3.3}}, "in_r²SCAN": {"start's_distance_from_the_void_Å": 1.6, "at_the_start": {"neighbours": {"N": {"count": 6, "shortest_Å": 2.17, "mean_Å": 2.3}, "Si": {"count": 2, "shortest_Å": 2.82, "mean_Å": 2.82}, "W": {"count": 5, "shortest_Å": 2.76, "mean_Å": 3.35}}, "charge_e": 2.18, "volume_Å³": 11.9, "moment_μB": 0.0}, "host_atoms_displaced_over_1_Å_at_the_start": {}, "rise_in_the_cell's_pressure_on_insertion_GPa": 0.73, "estimated_change_at_a_relaxed_volume_eV": {"solution_energy": -0.01, "barrier": -0.17}, "at_the_top": {"neighbours": {"N": {"count": 5, "shortest_Å": 2.06, "mean_Å": 2.21}, "Si": {"count": 4, "shortest_Å": 2.63, "mean_Å": 2.88}, "W": {"count": 4, "shortest_Å": 3.07, "mean_Å": 3.42}}, "charge_e": 2.2, "volume_Å³": 12.5, "moment_μB": 0.0}, "moving_most_across_the_top": "the guest", "at_the_end": {"neighbours": {"N": {"count": 5, "shortest_Å": 2.12, "mean_Å": 2.21}, "Si": {"count": 4, "shortest_Å": 2.61, "mean_Å": 2.83}, "W": {"count": 3, "shortest_Å": 2.83, "mean_Å": 3.16}}, "charge_e": 2.05, "volume_Å³": 12.6, "moment_μB": 0.0}, "jump_Å": 2.88, "neighbours_left_behind": 9, "other_atoms_that_moved_over_1_Å": [], "band": [[0.0, 0.0], [0.9, 0.23], [1.3, 0.94], [1.5, 1.83], [1.8, 2.0], [2.1, 2.51], [2.6, 3.18], [2.9, 3.06]], "other_bands'_tops_eV": ["3.18", "3.48 (unfinished)", "3.54 (unfinished)", "3.57 (unfinished)", "3.83 (unfinished)"], "moved_with_spin": false, "rise_in_the_cell's_pressure_from_start_to_top_GPa": 2.08}}, {"cell": 3, "doubts": ["Some of these results are doubtful; see the notes after them."], "solution_energy_eV": {"PBEsol": -1.39, "RPBE": -0.87}, "barrier_eV": {"r²SCAN": 1.27, "PBEsol": 1.25, "RPBE": 1.25}, "top_over_the_element_eV": {"PBEsol": -0.14, "RPBE": 0.38}, "end_over_start_eV": {"r²SCAN": 0.42, "PBEsol": 0.57, "RPBE": 0.47}, "log10_of_the_hop's_rate_per_s": {"100 °C": {"r²SCAN": -4.3, "PBEsol": -4.0, "RPBE": -4.0, "spread": 0.3}, "400 °C": {"r²SCAN": 3.6, "PBEsol": 3.8, "RPBE": 3.8, "spread": 0.2}}, "host_settled_by_eV": {"r²SCAN": 0.65}, "in_r²SCAN": {"start's_distance_from_the_void_Å": 0.4, "at_the_start": {"neighbours": {"N": {"count": 4, "shortest_Å": 2.18, "mean_Å": 2.26}, "Si": {"count": 4, "shortest_Å": 2.66, "mean_Å": 2.8}, "W": {"count": 4, "shortest_Å": 2.73, "mean_Å": 2.83}}, "charge_e": 1.76, "volume_Å³": 11.8, "moment_μB": 0.0}, "host_atoms_displaced_over_1_Å_at_the_start": {"Si": 1}, "rise_in_the_cell's_pressure_on_insertion_GPa": 1.87, "estimated_change_at_a_relaxed_volume_eV": {"solution_energy": -0.12, "barrier": 0.03}, "at_the_top": {"neighbours": {"N": {"count": 4, "shortest_Å": 2.08, "mean_Å": 2.25}, "Si": {"count": 3, "shortest_Å": 2.5, "mean_Å": 2.65}, "W": {"count": 6, "shortest_Å": 2.61, "mean_Å": 3.14}}, "charge_e": 1.81, "volume_Å³": 11.7, "moment_μB": 0.0}, "moving_most_across_the_top": "the guest", "at_the_end": {"neighbours": {"N": {"count": 3, "shortest_Å": 2.08, "mean_Å": 2.31}, "Si": {"count": 4, "shortest_Å": 2.61, "mean_Å": 2.84}, "W": {"count": 7, "shortest_Å": 2.85, "mean_Å": 3.17}}, "charge_e": 1.74, "volume_Å³": 12.7, "moment_μB": 0.0}, "jump_Å": 2.53, "neighbours_left_behind": 6, "other_atoms_that_moved_over_1_Å": ["W 1.3"], "band": [[0.0, 0.0], [0.3, 0.4], [1.0, 0.99], [1.4, 1.07], [1.8, 1.34], [2.4, 1.27], [2.6, 1.25], [2.5, 0.62]], "other_bands'_tops_eV": ["1.34", "1.34", "2.04 (unfinished)", "2.20 (unfinished)"], "moved_with_spin": false, "rise_in_the_cell's_pressure_from_start_to_top_GPa": -0.26}, "notes_on_the_results": {"doubts": ["The host settled by 0.7 eV around this guest, so its cell is no longer quite the one that other guests met."]}}], "run_times": ["a search for paths on the learned potential PET-MAD-S 1.6 (113 atoms): 7,607 s on 16 vCPUs (AMD EPYC).", "r²SCAN relaxations and elastic bands in our DFT code, for a guest in a void, 16 runs (113 atoms): 33 to 167 s each on one H100.", "searches for saddles and their ends with a learned potential, and not DFT, 7 runs (113 atoms): 30 to 209 s each on one shared H100.", "a search for paths on the learned potential PET-MAD-S 1.6, 2 runs (113 atoms): 1,687 to 2,759 s each on 4 vCPUs (AMD EPYC).", "searches for lower electronic states, and single points in r²SCAN, PBEsol and RPBE, in our DFT code, 9 runs (112 to 113 atoms): 30 to 121 s each on one H100.", "r²SCAN relaxation of an element's crystal in our DFT code (2 atoms): 12 s on 8 vCPUs (AMD EPYC).", "PBEsol relaxation of an element's crystal in our DFT code (2 atoms): 8 s on 8 vCPUs (AMD EPYC).", "RPBE relaxation of an element's crystal in our DFT code (2 atoms): 9 s on 8 vCPUs (AMD EPYC).", "searches for lower electronic states, and single points in r²SCAN, PBEsol and RPBE, in our DFT code, 2 runs (112 atoms): 32 s each on one H200."]}